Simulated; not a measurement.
{"conductor": "TiAl (L10)", "space_group": "P4/mmm", "grain_boundary": "asymmetric 37° boundary (-3 1 5)/(7 -3 -8)", "series": ["Asymmetric high-angle grain boundaries in TiAl (L10)"], "method_of_the_energies": "Plane-wave PAW DFT in our DFT code, at 0 K, without vibrations or spin–orbit coupling. The periodic cell has 196 atoms, and two boundaries about 15 Å apart, which an inversion makes alike. r²SCAN relaxed its atoms (to 0.015 eV/Å, on a coarser mesh, and without the program's test for saddles) and its third vector. The energies are single points on a mesh of 20 k-points in the whole zone, in a single layer along the normal, with a Gaussian smearing of 0.15 eV extrapolated to none, and with the search for lower electronic states on. Those in PBEsol and RPBE are on r²SCAN's structures, scaled evenly to each method's own bulk volume. The plane waves fade out smoothly around 450 eV in r²SCAN, 450 eV in PBEsol and 450 eV in RPBE. The boundary's energy is the excess over the perfect crystal, strained as each grain is, on the same k-points in the plane, so that much of their error cancels.", "method_of_the_resistance": "Landauer transmission at zero bias between two semi-infinite perfect crystals, from plane-wave PAW DFT in our DFT code, in r²SCAN, PBEsol and LAK (the meta-GGA of Lebeda, Aschebrock and Kümmel), all on one structure. The junction's potential comes from a slab of 299 atoms, with about 15 Å or more of each crystal, k-points that span 38 Å or more, a Gaussian smearing of 0.1 eV and no search for lower electronic states. Each crystal's potential comes from a bulk run of its own. The plane waves fade out smoothly around 360 eV in r²SCAN, 330 eV in PBEsol and 570 eV in LAK. The conductance per area, G, is averaged over the electrons' energies at 300 K, with the atoms at rest, and is summed over 50 inequivalent k-points in r²SCAN, on a fixed mesh of 12×8. With G₁ and G₂ the perfect crystals' ballistic conductances, the specific resistance is 1/G − (1/G₁ + 1/G₂)/2, a formula that takes the arriving electrons' directions to be randomised. 1 fΩ m² is 10⁻¹⁵ Ω m². The junction is one boundary of the periodic cell, cut midway to the next on each side, and not relaxed again. The program's second, refined self-consistent run was left out.", "structure_found_by": "Learned potentials only proposed the structures. 4 independent searches, and one more from their best, made 17,702 trials on the learned NEP89 and PET-MAD-XS, many with annealing, that varied the grains' slide and the boundary's number of atoms, and exchanged unlike atoms, at the crystal's own composition. The learned PET-MAD ranked the best, and another learned potential annealed the lowest again. r²SCAN relaxed 20 candidates, and this is the lowest that ended soundly, as the relaxation's mesh ranked them. No larger repeat was tried, and the search kept the boundary to a layer about 10 Å thick.", "tests": "These tests began from our usual meshes, which have a single layer of k-points along the normal. We tested one randomly drawn high-angle boundary in each of nine conductors, in r²SCAN. Grains about 1.7 times as thick changed the energy by at most 3%. Outside MoSi2, they changed the resistance by 4% in Cu and by under 2% in the rest. In six, 18 Å of each crystal in place of 11, and a finer sum over k-points, each changed the resistance by under 1%. MoSi2's changed by 7% with a longer slab and by 2% with a finer sum. Searches twice as long, from other seeds, changed the energy by at most 1.9% for eight boundaries in elemental metals and eight in compounds, but two of their resistances by 5 and 9%. For one boundary each in CoAl, RhAl, IrAl, NiSi and NiSi2, 22 Å of each crystal in place of 15 changed the resistance by at most 0.4%, though a crystal's potential had strayed by up to 0.5 eV. On 15 ordered grain boundaries in 11 conductors, 25 Å of each crystal in the slab changed the resistance by at most 0.5%. As a second code, SIESTA with TBtrans repeated 21 of our smaller general boundaries and faults in PBEsol, on the same structures and by the same formula. Of those, 9 had guests, and all were drawn at random. Our DFT code's whole resistance differed from SIESTA's by a median 0.9%, and by at most 19%.", "lab_check": "We found no usable measurement of the resistance of a boundary or fault in such a compound. On elemental metals' clean boundaries this method missed its lab check, as in earlier studies, since real polycrystals resisted up to several times as much. These energies haven't been compared with measurements.", "geometry": {"chosen": "At random, from the boundaries with unlike planes on the two sides that fit a small periodic cell, are turned by over 15° and lie over 10° from a symmetric one. Those angles are the ordered crystal's, and not its underlying fcc lattice's. Boundaries whose cell can't have both a centre of inversion and the crystal's composition were passed over. It stands for a general boundary, but isn't a draw from a real film's.", "lower grain": {"plane": "(-3 1 5)", "along_x": "[-1 -3 0]"}, "upper grain": {"plane": "(7 -3 -8)", "along_x": "[-2 -2 -1]"}, "disorientation_deg": 37, "that_smallest_equivalent_rotation's_axis_from_the_boundary's_normal_deg": 89, "largest_strain_of_either_grain_in_the_plane_percent": 0.45, "r²SCAN_lattice_constants_A": [2.812, 2.812, 4.063]}, "doubts": ["Some of these results are doubtful; see the notes after them."], "energy_J_m2": {"r²SCAN": 1.34, "PBEsol": 1.3, "RPBE": 1.18}, "resistance": {"r²SCAN": {"specific_resistance_fOhm_m2": 1.7, "conductance_per_fOhm_m2": 0.344, "perfect_crystal's_ballistic_conductance_per_fOhm_m2": {"lower grain": 0.815, "upper grain": 0.845}, "percent_of_channels_reflected": {"lower grain": 57.8, "upper grain": 59.3}, "percent_that_must_reflect_for_want_of_a_channel_at_the_same_wavevector_of_this_cell": {"lower grain": 4.0, "upper grain": 7.0}, "change_in_the_resistance_on_every_other_k_point_percent": 0.1}, "PBEsol": {"specific_resistance_fOhm_m2": 1.64, "conductance_per_fOhm_m2": 0.3566, "perfect_crystal's_ballistic_conductance_per_fOhm_m2": {"lower grain": 0.847, "upper grain": 0.873}, "percent_of_channels_reflected": {"lower grain": 57.9, "upper grain": 59.2}, "percent_that_must_reflect_for_want_of_a_channel_at_the_same_wavevector_of_this_cell": {"lower grain": 4.0, "upper grain": 7.0}, "change_in_the_resistance_on_every_other_k_point_percent": 0.3}, "LAK": {"specific_resistance_fOhm_m2": 1.74, "conductance_per_fOhm_m2": 0.3387, "perfect_crystal's_ballistic_conductance_per_fOhm_m2": {"lower grain": 0.809, "upper grain": 0.836}, "percent_of_channels_reflected": {"lower grain": 58.1, "upper grain": 59.5}, "percent_that_must_reflect_for_want_of_a_channel_at_the_same_wavevector_of_this_cell": {"lower grain": 4.0, "upper grain": 7.0}, "change_in_the_resistance_on_every_other_k_point_percent": 0.1}}, "its_range_across_methods_as_percent_of_their_mean": 5.6, "resistivity_that_one_such_boundary_across_a_line_every_10_nm_would_add_uOhm_cm": {"r²SCAN": 17.0, "PBEsol": 16.4, "LAK": 17.4}, "resistance_over_that_of_a_wall_that_scatters_every_electron_at_random": {"r²SCAN": 1.4, "PBEsol": 1.4, "LAK": 1.4}, "copper_by_the_same_methods": {"of": "the mean of six asymmetric high-angle grain boundaries", "specific_resistance_fOhm_m2": {"r²SCAN": 0.185, "PBEsol": 0.184, "LAK": 0.19}, "this_one's_over_that": {"r²SCAN": 9.2, "PBEsol": 8.9, "LAK": 9.2}}, "another_form_of_this_boundary": {"about": "In r²SCAN, the next form, as the relaxation's mesh ranked them.", "energy_J_m2": 1.32, "specific_resistance_fOhm_m2": 1.65}, "the_boundary": {"about": "In r²SCAN, against the perfect crystal with as many atoms. An atom is disturbed if its dozen or so nearest neighbours lie, as a root mean square, over 0.28 Å from their places on either side, where one of the wrong element counts as missing.", "repeat's_area_A2": 107.3, "excess_volume_A3_per_A2": 0.26, "disturbed_atoms_per_nm2": 36.3, "thickness_of_their_layer_A": 6.4, "change_in_pairs_within_3.41_A_per_nm2": {"Al–Al": -1.9, "Al–Ti": -17.7, "Ti–Ti": 2.8}, "shortest_distances_A": {"Al–Al": {"here": 2.51, "in_the_bulk": 2.81}, "Al–Ti": {"here": 2.54, "in_the_bulk": 2.84}, "Ti–Ti": {"here": 2.64, "in_the_bulk": 2.81}}, "roomiest_hole's_distance_to_its_atoms_A": {"here": 2.32, "in_the_bulk": 1.99}}, "structure": {"repeat_in_the_plane_A": [[8.9114, 0.0, 0.0], [0.0779, 12.0453, 0.0]], "lower_crystal": {"fills_the_heights_below_A": -0.15, "vectors_A": [[-4.4168, 6.0226, 0.0], [-4.4946, -6.0226, 0.0], [-2.6789, -0.6573, 0.5995]], "atoms_A": [["Ti", 2.685, 2.025, 0.899], ["Al", 4.456, 0.0, 0.0]]}, "atoms_between_A": [["Al", 4.456, 0.0, 0.0], ["Al", 0.039, 6.023, 0.0], ["Ti", 5.391, 2.686, 0.268], ["Ti", 0.944, 8.692, 0.381], ["Al", 6.285, 5.378, 0.59], ["Al", 1.871, 11.394, 0.623], ["Ti", 2.709, 2.053, 0.89], ["Ti", 7.165, 8.104, 0.975], ["Al", 3.612, 4.723, 1.159], ["Al", 8.079, 10.747, 1.188], ["Ti", 0.004, 1.37, 1.439], ["Ti", 4.494, 7.382, 1.53], ["Al", 0.916, 4.076, 1.73], ["Al", 5.35, 10.083, 1.812], ["Ti", 6.229, 0.725, 2.11], ["Ti", 1.837, 6.781, 2.196], ["Al", 7.159, 3.409, 2.351], ["Al", 2.739, 9.435, 2.45], ["Ti", 8.076, 6.113, 2.7], ["Ti", 3.559, 0.106, 2.748], ["Al", 4.541, 2.757, 2.922], ["Al", 0.066, 8.759, 3.059], ["Ti", 0.916, 11.456, 3.286], ["Ti", 5.404, 5.418, 3.353], ["Al", 1.73, 2.091, 3.563], ["Al", 6.267, 8.079, 3.663], ["Ti", 7.144, 10.699, 3.77], ["Ti", 2.71, 4.757, 3.789], ["Al", 7.982, 1.407, 4.068], ["Al", 3.628, 7.439, 4.268], ["Ti", 0.019, 4.147, 4.397], ["Ti", 4.484, 10.117, 4.567], ["Al", 0.967, 6.734, 4.976], ["Al", 5.415, 0.714, 5.014], ["Ti", 1.903, 9.449, 5.168], ["Ti", 6.43, 3.387, 5.23], ["Al", 2.588, 0.139, 5.324], ["Al", 7.216, 6.129, 5.363], ["Ti", 3.654, 2.769, 5.43], ["Ti", 8.118, 8.782, 5.712], ["Al", 8.735, 11.52, 5.839], ["Al", 4.337, 5.4, 5.953], ["Ti", 0.472, 2.101, 6.223], ["Al", 6.379, 10.578, 6.375], ["Al", 1.85, 4.506, 6.381], ["Ti", 5.419, 7.967, 6.414], ["Al", 2.641, 1.575, 7.475], ["Al", 6.236, 4.951, 7.535], ["Ti", 1.685, 10.936, 7.536], ["Al", 1.01, 8.233, 7.547], ["Ti", 4.387, 11.631, 7.581], ["Ti", 5.289, 2.286, 7.626], ["Ti", 8.8, 5.687, 7.706], ["Ti", 3.557, 9.011, 8.136], ["Al", 7.925, 3.03, 8.274], ["Ti", 7.109, 0.302, 8.32], ["Al", 2.652, 6.233, 8.378], ["Al", 6.199, 9.558, 8.726], ["Ti", 1.702, 3.605, 8.891], ["Ti", 5.264, 6.942, 9.076], ["Al", 0.766, 0.975, 9.161], ["Ti", 8.857, 10.304, 9.416], ["Al", 4.405, 4.22, 9.466], ["Al", 7.975, 7.596, 9.58], ["Ti", 3.551, 1.534, 9.851], ["Al", 2.707, 10.963, 9.996], ["Ti", 7.081, 4.947, 10.044], ["Ti", 1.753, 8.266, 10.175], ["Al", 6.224, 2.248, 10.306], ["Ti", 5.391, 11.576, 10.483], ["Al", 0.839, 5.629, 10.543], ["Al", 4.429, 8.951, 10.86], ["Ti", 8.873, 2.956, 10.984], ["Ti", 3.52, 6.241, 11.118], ["Al", 7.945, 0.274, 11.178], ["Ti", 7.129, 9.59, 11.392], ["Al", 2.645, 3.602, 11.537], ["Al", 6.205, 6.956, 11.762], ["Ti", 1.718, 0.927, 11.853], ["Al", 0.907, 10.304, 12.053], ["Ti", 5.329, 4.266, 12.15], ["Ti", 8.91, 7.632, 12.326], ["Al", 4.453, 1.598, 12.433], ["Ti", 3.612, 10.998, 12.654], ["Al", 8.009, 4.983, 12.705], ["Al", 2.685, 8.317, 12.923], ["Ti", 7.135, 2.305, 13.034], ["Al", 6.292, 11.661, 13.242], ["Ti", 1.786, 5.639, 13.267], ["Ti", 5.379, 9.003, 13.532], ["Al", 0.889, 2.98, 13.628], ["Al", 4.461, 6.327, 13.859], ["Ti", 8.887, 0.322, 13.902], ["Al", 8.058, 9.676, 14.116], ["Ti", 3.568, 3.65, 14.223], ["Ti", 7.145, 7.005, 14.444], ["Al", 2.668, 0.981, 14.503], ["Ti", 1.825, 10.367, 14.732], ["Al", 6.257, 4.332, 14.815]], "upper_crystal": {"fills_the_heights_above_A": 14.916, "vectors_A": [[-8.9114, 0.0, 0.0], [-0.0779, -12.0453, 0.0], [3.5895, 3.3502, 0.2987]], "atoms_A": [["Ti", 3.568, 3.656, 14.17], ["Al", 6.252, 4.334, 14.767]]}}, "notes_on_the_results": {"doubts": ["On the relaxation's coarser mesh, r²SCAN's energy is 3% higher.", "Moments lower the cell by 0.53 eV in r²SCAN (with up to 0.8 μB). Not every method gains by them, so they may be a functional's error. The energy takes that state, unrelaxed, but the structure and the resistance are those of the higher state without spin.", "In r²SCAN, for the cell, the program warned of lost moment."]}, "run_times": ["r²SCAN relaxation of the bulk, in our DFT code (2 atoms): 8 s on one H100.", "r²SCAN relaxation of the two strained crystals, in our DFT code (2 atoms): 16 s on one H100.", "search for the boundary's low forms, on the learned potentials NEP89, PET-MAD-XS and PET-MAD, 5 runs: 5,451 to 5,509 s each on 32 vCPUs (AMD EPYC, Intel Xeon).", "anneals by molecular dynamics, and relaxations with a learned potential, and not DFT, 3 runs (196 to 214 atoms): 536 to 608 s each on one shared H100.", "r²SCAN relaxation of a form of the boundary, in our DFT code, 18 runs (196 to 218 atoms): 11 to 22 s each on one H100.", "r²SCAN single points of the grains' perfect crystals, in our DFT code (2 atoms): 10 s on one H100.", "r²SCAN relaxation of a form of the boundary, in our DFT code, 2 runs (196 to 202 atoms): 316 to 322 s each on 16 vCPUs (AMD EPYC 9755).", "r²SCAN single point of the bicrystal, in our DFT code, in which at least one calculation stopped for want of memory: 14,076 s on 16 vCPUs (Intel Xeon 6975P-C).", "r²SCAN single point of the bicrystal, in our DFT code (196 atoms): 577 s on one H100.", "r²SCAN single points of the grains' perfect crystals, in our DFT code (2 atoms): 122 s on 16 vCPUs (Intel Xeon).", "PBEsol relaxation of the bulk, in our DFT code (2 atoms): 12 s on one H100.", "PBEsol single point of the bicrystal, in our DFT code (196 atoms): 1,501 s on 16 vCPUs (AMD EPYC 9755).", "PBEsol single points of the grains' perfect crystals, in our DFT code (2 atoms): 35 s on 16 vCPUs (Intel Xeon).", "RPBE relaxation of the bulk, in our DFT code (2 atoms): 11 s on one H100.", "RPBE single point of the bicrystal, in our DFT code (196 atoms): 2,483 s on 16 vCPUs (Intel Xeon).", "RPBE single points of the grains' perfect crystals, in our DFT code (2 atoms): 44 s on 16 vCPUs (Intel Xeon 6975P-C).", "r²SCAN transmission in our DFT code, 2 runs (299 to 303 atoms): 124 to 132 s each on one H100.", "PBEsol transmission in our DFT code (299 atoms): 113 s on one H100.", "LAK transmission in our DFT code (299 atoms): 223 s on one H100.", "single point in our DFT code, with no result as it passed its time limit: 36,004 s on 16 vCPUs (Intel Xeon).", "r²SCAN single point of the bicrystal, in our DFT code (202 atoms): 12,498 s on 32 vCPUs (AMD EPYC)."]}